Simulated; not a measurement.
{"formula": "AgCrS2", "space_group": "P6_3/mmc", "property": "relaxed structure and formation energy", "method": {"name": "r²SCAN", "program": "dft", "known_error": "On compounds other than oxides and halides in our tests, it missed measured formation enthalpies by 0.06 eV per atom and volumes by 1.6% on average. Its competing phases and elements may have used any of our builds. Put on one zero, their energies agreed within 0.13 meV per atom in nine of ten, but about one magnetic run in fifty ended in another state."}, "notes": ["A learned potential took the relaxation's first steps, and DFT finished it. No distortion of lower symmetry was looked for, except any that an order of spins or orbitals brings, so the crystal may be unstable against one.", "The hull is built from a list of measured and predicted phases of these elements, in the same method. Most of those were relaxed by a learned potential and then loosely by DFT, which in a few left the potential's cell as it was.", "In our tests the cohesive energies of 22 transition metals missed by 0.4 eV per atom on average, and a compound carries its elements' errors in proportion.", "The formation energy is relative to fcc Ag, antiferromagnetic bcc Cr and orthorhombic S₈.", "r²SCAN can choose the wrong magnetic order, or give one to a crystal that really has none."], "caution": "Some of these results are doubtful; see the notes after them.", "structure": {"cell": {"a": 3.527, "c": 14.537}, "sites": [["Ag", "2c", "1/3", "2/3", 0.25], ["Cr", "2a", 0, 0, 0], ["S", "4f", "1/3", "2/3", 0.0875]], "relaxed_in": "r²SCAN", "before_relaxation": {"source": "a calculated one from the Alexandria database", "space_group": "P6_3/mmc", "cell": {"a": 3.535, "c": 14.59}, "sites": [["Ag", "2c", "1/3", "2/3", 0.25], ["Cr", "2a", 0, 0, 0], ["S", "4f", "1/3", "2/3", 0.0865]]}}, "values": {"formation_energy_eV_per_atom": -0.745, "energy_above_hull_meV_per_atom": 0, "cohesive_energy_eV_per_atom": 3.81, "band_gap_eV": 1.36, "gap_is_direct": false, "least_direct_gap_eV": 1.75, "density_g_per_cm3": 4.75, "volume_Å3_per_atom": 19.58, "magnetic_order": "antiferromagnetic", "kind_of_order_is_decided_in_this_method": true, "net_moment_μB_per_formula_unit": 0.0, "dimensions_of_bonding": 3, "is_polar": false, "nearest_neighbours_Å": {"Ag–S": 2.36, "Cr–S": 2.4}, "neighbours": {"Ag": "2 S at 2.36 Å (180° apart)", "Cr": "6 S at 2.40 Å [CrS₆ octahedron, angles 85 to 95°]", "S": "1 Ag at 2.36 Å and 3 Cr at 2.40 Å"}, "shortest_distances_of_other_pairs_Å": {"Ag–Ag": 3.53, "Cr–Cr": 3.53}, "lowest_mixture_of_other_formulas": [{"formula": "Cr2S3", "space_group": "R-3", "share_of_atoms": 0.625, "formation_energy_eV_per_atom": -1.044, "structure_is_from": "the Materials Project"}, {"formula": "Ag2S", "space_group": "Cmcm", "share_of_atoms": 0.375, "formation_energy_eV_per_atom": -0.125, "structure_is_from": "the Materials Project"}], "energy_above_that_mixture_meV_per_atom": -46}, "measured": ["Measured on CrAgS2 (R3m): volume 17.93 Å³/atom (4 K, diffraction).", "Measured on CrAgS2 (R3m): volume 18.11 Å³/atom (diffraction)."], "notes_on_the_results": {"notes": ["Through its 6 S, Cr shares edges with 6 Cr. That count leaves out Ag.", "Another structure of this formula, one built by analogy with a form of AuCrS₂, in space group R-3m, lies 1 meV per atom above the crystal, which counts as a tie, and has nearly the same volume.", "Another structure of this formula, a measured one (COD 1534298) in space group R3m, lies 15 meV per atom above the crystal.", "The band gap is indirect, from Γ to a point near k = (0.32, 0, 0.04). The least direct gap lies at a point near k = (0.25, 0, 0.11). Here k is in the reciprocal axes of the conventional cell.", "Without a U, the gap in r²SCAN of a compound with moments on an open d shell can be several times too narrow."]}, "run_times": {"relaxation_and_ground_state": ["The learned potential PET-OMat, first guess at the structure, which DFT may not use (8 atoms): 9 s on 4 vCPUs (AMD EPYC).", "r²SCAN single point, 12 runs: from 5 s (8 atoms, 72 k-points, light settings) to 20 s (8 atoms, 432 k-points, spin-polarised) on 4 vCPUs (AMD EPYC), summing to 2.5 min.", "r²SCAN single point, 3 runs (32 atoms, spin-polarised): from 14 s (24 k-points, light settings) to 30 s (108 k-points) on 16 vCPUs (AMD EPYC), summing to 60 s.", "r²SCAN relaxation (8 atoms, 98 k-points, spin-polarised, 6 steps): 11 s on 4 vCPUs (AMD EPYC).", "r²SCAN relaxation (32 atoms, 20 k-points, spin-polarised, 7 steps): 25 s on 16 vCPUs (AMD EPYC).", "r²SCAN single point with band energies, 3 runs (8 atoms, 432 k-points, spin-polarised): from 8 s (bands at 34 k-points) to 11 s (bands at 69 k-points) on 16 vCPUs (AMD EPYC), summing to 27 s.", "Together these used 41 vCPU-minutes."]}}